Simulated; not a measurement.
{"material": "amorphous C₆₅B₂₆N₉ at 2.382 g/cm³", "nominal_atomic_percent": {"B": 26.0, "C": 65.0, "N": 9.0}, "how_its_cells_were_made": "Learned potentials (NEPs) cooled 6 melts of about 100 atoms (starting temperature 4100 to 4400 K) at 9.5 to 36 K/ps, at the stated density. Of several coolings of each, the amorphous one of lowest energy was annealed by the learned potential PET-MAD. The amorphous ones were 4 from NEP89. VASP, in r²SCAN+rVV10 without spin, then relaxed each glass's atoms at 0 K. Springs hindered gas molecules from forming while it was hot. The density is an input. So fast a quench leaves far more dangling bonds than a real film has, and the composition may really crystallise or unmix.", "cell": "Number 2 of 4. One cell's values scatter about the glass's.", "atoms_in_the_cell": {"B": 27, "C": 67, "N": 9}, "structure": {"method": "A learned potential's quench, last relaxed in r²SCAN+rVV10 by our DFT code.", "cubic_cell_side_angstrom": 9.481, "positions_angstrom": {"B": [[6.98, 2.65, 5.83], [1.64, 6.84, 3.05], [3.19, 3.82, 2.47], [8.76, 9.05, 1.81], [6.21, 8.17, 1.98], [4.12, 6.72, 3.24], [4.17, 4.0, 4.21], [9.46, 0.45, 3.0], [0.4, 5.14, 7.21], [0.29, 8.62, 0.55], [4.15, 1.23, 2.47], [5.94, 4.41, 2.45], [0.2, 7.22, 7.93], [7.32, 6.39, 6.86], [4.14, 2.88, 0.48], [6.26, 6.57, 4.2], [6.58, 9.18, 5.66], [8.3, 6.56, 4.39], [4.01, 0.13, 8.72], [0.1, 5.34, 0.14], [1.81, 4.21, 5.1], [2.44, 7.25, 0.79], [2.4, 2.0, 0.61], [5.38, 6.61, 1.69], [6.92, 5.8, 0.18], [7.69, 7.96, 0.07], [3.07, 6.53, 7.68]], "C": [[2.87, 1.17, 8.88], [7.19, 6.11, 5.31], [2.22, 0.84, 4.04], [2.41, 7.38, 6.64], [0.24, 1.19, 5.51], [7.02, 4.01, 3.61], [6.41, 7.48, 7.59], [1.64, 1.0, 5.34], [0.66, 1.67, 7.87], [1.02, 5.88, 8.54], [6.33, 7.22, 9.03], [4.44, 5.58, 5.8], [3.9, 6.5, 4.83], [0.16, 2.1, 9.14], [7.9, 2.11, 6.91], [8.81, 7.9, 4.92], [9.01, 3.29, 2.43], [5.81, 3.51, 6.24], [6.39, 1.27, 3.64], [0.51, 5.9, 2.59], [5.36, 3.45, 7.52], [6.39, 5.06, 4.53], [4.63, 9.35, 7.32], [2.02, 1.29, 7.74], [8.01, 8.99, 5.11], [2.47, 6.27, 9.06], [7.18, 2.73, 4.32], [2.27, 9.34, 1.79], [2.97, 5.06, 0.23], [7.41, 2.25, 8.22], [8.51, 1.89, 2.4], [8.77, 0.71, 4.46], [5.29, 7.73, 0.58], [1.5, 0.45, 2.89], [3.76, 4.12, 9.17], [0.54, 3.58, 1.57], [3.88, 0.51, 6.3], [1.02, 4.95, 1.63], [7.83, 1.62, 3.7], [0.67, 7.83, 5.27], [6.08, 2.67, 8.48], [1.04, 2.62, 0.61], [6.31, 1.9, 1.29], [8.36, 5.57, 7.64], [5.84, 8.6, 6.9], [2.52, 0.96, 6.46], [5.25, 4.47, 5.29], [8.34, 4.33, 3.11], [3.59, 1.01, 3.91], [2.91, 6.5, 2.17], [8.24, 2.08, 9.36], [8.82, 5.65, 3.26], [4.34, 4.36, 7.91], [3.64, 9.39, 1.67], [2.83, 7.25, 5.27], [5.8, 0.68, 4.82], [5.68, 1.48, 2.47], [1.7, 7.47, 4.41], [5.54, 2.37, 0.22], [9.25, 1.62, 6.77], [2.54, 5.03, 1.63], [4.35, 8.8, 0.53], [7.71, 1.92, 1.15], [5.58, 7.36, 3.09], [4.02, 5.48, 7.13], [1.06, 7.73, 6.67], [4.42, 0.75, 5.0]], "N": [[6.16, 5.4, 1.36], [1.02, 4.62, 6.05], [4.62, 4.15, 2.87], [2.74, 3.83, 4.12], [1.67, 8.45, 0.87], [8.2, 5.33, 9.11], [8.99, 8.05, 8.97], [7.5, 8.47, 1.45], [3.37, 2.45, 1.69]]}}, "density": {"method": "It's an input.", "g_per_cm3": 2.38}, "pressure": {"method": "The static pressure at that density, in r²SCAN+rVV10 by our DFT code.", "known_error": "It was within 1.5 GPa of VASP's in 19 films. It depends on the quench, and isn't a prediction of a deposited film's stress.", "gpa": 5.1}, "thermal_conductivity": {"method": "Calculated by the harmonic theory of Allen and Feldman, in r²SCAN+rVV10 without spin, by our plane-wave PAW DFT code. That relaxed the cell's atoms again at its volume, to 0.003 eV/Å, and found its force constants by perturbation theory, at 500 eV and the k-point (¼, ¼, ¼). They were interpolated to 4×4×4 wavevectors. The long-ranged forces of the Born charges are left out in this cell, where the filled and empty levels at that k-point, which may be a defect's, lie within 0.5 eV, and the levels there are smeared by 0.05 eV. A mode's diffusivity sums its couplings to the others by the heat flux, and we gave that sum's delta function a Gaussian's standard deviation of 2.4 meV, which is four spacings of the lower half of the modes. The modes have Bose–Einstein statistics, and the structure is frozen at every temperature. Anharmonicity, the long free paths of sound waves, any electrons' heat and a film's interfaces are left out.", "known_error": "It failed its check, and can read far too low. For 17 films of silicon nitride, silicon and carbon at room temperature, it gave a median 0.7 of the measured value, and 0.4 to 1.0 for eight in ten. It told them apart no better than one constant does. Hydrogenated silicon came out at a third of the measured value, and a bulk diamond-like carbon at under a tenth. Three carbon films read 0.8 to 1.5 at room temperature, and 0.4 to 0.9 at 100 K.", "cautions": ["Some of these results are doubtful; see the notes after them."], "at_300_k_w_per_m_k": 2.08, "along_x_y_and_z_at_300_k_w_per_m_k": [2.53, 1.01, 2.7], "by_temperature_w_per_m_k": {"100 K": 0.485, "150 K": 0.903, "200 K": 1.33, "250 K": 1.73, "300 K": 2.08, "400 K": 2.61, "500 K": 2.96, "600 K": 3.2}, "notes_on_the_results": {"cautions": ["In this cell, halving or doubling the Gaussian changes the value at 100 K by 17%."]}}, "notes_on_the_results": {"remarks": ["2 of the 6 melts ended with crystallites or stacked layers, and are left out."]}, "run_times": ["r²SCAN+rVV10 relaxation, perturbation theory and Allen–Feldman sums in our DFT code (103 atoms): 241 s on 16 vCPUs (AMD EPYC)."]}